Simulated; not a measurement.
{"series": "Responses to fields and strains: GaN with n Zn on cation sites and n Ti on cation sites, in a cell of 48 formula units, as a film at -2% strain", "what_changes": "the number n", "about": "These values are gathered from the members' own records, and the series may have further members that aren't given here. A pair of members is compared in the methods that have both. The methods disagree on it if two put it in opposite orders, each by more than any stated margin, and it's otherwise too close to tell if one is within that margin. Signs are counted likewise. A percentage is null where the mean size is within the margin. Agreement between methods doesn't show that they're right.", "quantities": [{"quantity": "the wurtzite phase's static permittivity along c", "methods_and_checks": ["DFT, for one domain at 0 K, from structures that the learned potential PET-MAD proposed. Each functional has its own relaxations. Against measurements, the static permittivity of stress-free cells in r²SCAN+rVV10 had errors of +0 to +1% (2 values) in GaN."], "members": [{"member": "n = 0 (Ga48N48)", "r²SCAN+rVV10": 10.3, "r²SCAN": 10.4, "PBEsol": 10.91, "LDA": 10.45}, {"member": "n = 4 (Ga40Zn4Ti4N48)", "r²SCAN+rVV10": 11.8, "r²SCAN": 11.92, "PBEsol": 12.59, "LDA": 12.12}, {"member": "n = 8 (Ga32Zn8Ti8N48)", "r²SCAN+rVV10": 12.5, "r²SCAN": 12.63, "PBEsol": 13.41, "LDA": 12.96}], "agreement": {"margin": 0.05, "all methods": {"on_each_member's_sign": {"agree": 3, "disagree": 0}, "on_each_pair's_order": {"agree": 3, "disagree": 0}}, "r²SCAN against r²SCAN+rVV10": {"on_each_member's_sign": {"agree": 3, "disagree": 0}, "on_each_pair's_order": {"agree": 3, "disagree": 0}, "mean_difference": 0.117, "mean_absolute_difference_as_percent_of_the_mean_size": 1.0, "mean_absolute_difference_in_changes_between_members_as_percent_of_their_mean_size": 1.4}, "PBEsol against r²SCAN+rVV10": {"on_each_member's_sign": {"agree": 3, "disagree": 0}, "on_each_pair's_order": {"agree": 3, "disagree": 0}, "mean_difference": 0.77, "mean_absolute_difference_as_percent_of_the_mean_size": 6.7, "mean_absolute_difference_in_changes_between_members_as_percent_of_their_mean_size": 13.6}, "LDA against r²SCAN+rVV10": {"on_each_member's_sign": {"agree": 3, "disagree": 0}, "on_each_pair's_order": {"agree": 3, "disagree": 0}, "mean_difference": 0.31, "mean_absolute_difference_as_percent_of_the_mean_size": 2.7, "mean_absolute_difference_in_changes_between_members_as_percent_of_their_mean_size": 14.1}}}, {"quantity": "the wurtzite phase's e33, in C/m²", "methods_and_checks": ["DFT, for one domain at 0 K, from structures that the learned potential PET-MAD proposed. Each functional has its own relaxations. This quantity wasn't checked against measurements in GaN."], "members": [{"member": "n = 0 (Ga48N48)", "r²SCAN+rVV10": 0.59, "r²SCAN": 0.52, "PBEsol": 0.55, "LDA": 0.62}, {"member": "n = 4 (Ga40Zn4Ti4N48)", "r²SCAN+rVV10": 0.6, "r²SCAN": 0.53, "PBEsol": 0.57, "LDA": 0.64}, {"member": "n = 8 (Ga32Zn8Ti8N48)", "r²SCAN+rVV10": 0.59, "r²SCAN": 0.52, "PBEsol": 0.57, "LDA": 0.65}], "agreement": {"margin": 0.015, "all methods": {"on_each_member's_sign": {"agree": 3, "disagree": 0}, "on_each_pair's_order": {"agree": 0, "disagree": 0, "too_close_to_tell": 3}}, "r²SCAN against r²SCAN+rVV10": {"on_each_member's_sign": {"agree": 3, "disagree": 0}, "on_each_pair's_order": {"agree": 0, "disagree": 0, "too_close_to_tell": 3}, "mean_difference": -0.07, "mean_absolute_difference_as_percent_of_the_mean_size": 11.8, "mean_absolute_difference_in_changes_between_members_as_percent_of_their_mean_size": null}, "PBEsol against r²SCAN+rVV10": {"on_each_member's_sign": {"agree": 3, "disagree": 0}, "on_each_pair's_order": {"agree": 0, "disagree": 0, "too_close_to_tell": 3}, "mean_difference": -0.03, "mean_absolute_difference_as_percent_of_the_mean_size": 5.1, "mean_absolute_difference_in_changes_between_members_as_percent_of_their_mean_size": null}, "LDA against r²SCAN+rVV10": {"on_each_member's_sign": {"agree": 3, "disagree": 0}, "on_each_pair's_order": {"agree": 0, "disagree": 0, "too_close_to_tell": 3}, "mean_difference": 0.0433, "mean_absolute_difference_as_percent_of_the_mean_size": 7.3, "mean_absolute_difference_in_changes_between_members_as_percent_of_their_mean_size": null}}}, {"quantity": "the wurtzite phase's d33 with its plane clamped, in pm/V", "methods_and_checks": ["DFT, for one domain at 0 K, from structures that the learned potential PET-MAD proposed. Each functional has its own relaxations. This quantity wasn't checked against measurements in GaN."], "members": [{"member": "n = 0 (Ga48N48)", "r²SCAN+rVV10": 1.31, "r²SCAN": 1.17, "PBEsol": 1.29, "LDA": 1.35}, {"member": "n = 4 (Ga40Zn4Ti4N48)", "r²SCAN+rVV10": 1.5, "r²SCAN": 1.33, "PBEsol": 1.49, "LDA": 1.57}, {"member": "n = 8 (Ga32Zn8Ti8N48)", "r²SCAN+rVV10": 1.61, "r²SCAN": 1.43, "PBEsol": 1.65, "LDA": 1.75}], "agreement": {"margin": 0.05, "all methods": {"on_each_member's_sign": {"agree": 3, "disagree": 0}, "on_each_pair's_order": {"agree": 3, "disagree": 0}}, "r²SCAN against r²SCAN+rVV10": {"on_each_member's_sign": {"agree": 3, "disagree": 0}, "on_each_pair's_order": {"agree": 3, "disagree": 0}, "mean_difference": -0.163, "mean_absolute_difference_as_percent_of_the_mean_size": 11.1, "mean_absolute_difference_in_changes_between_members_as_percent_of_their_mean_size": 13.3}, "PBEsol against r²SCAN+rVV10": {"on_each_member's_sign": {"agree": 3, "disagree": 0}, "on_each_pair's_order": {"agree": 3, "disagree": 0}, "mean_difference": 0.00333, "mean_absolute_difference_as_percent_of_the_mean_size": 1.6, "mean_absolute_difference_in_changes_between_members_as_percent_of_their_mean_size": 20.0}, "LDA against r²SCAN+rVV10": {"on_each_member's_sign": {"agree": 3, "disagree": 0}, "on_each_pair's_order": {"agree": 3, "disagree": 0}, "mean_difference": 0.0833, "mean_absolute_difference_as_percent_of_the_mean_size": 5.7, "mean_absolute_difference_in_changes_between_members_as_percent_of_their_mean_size": 33.3}}}, {"quantity": "the wurtzite phase's thickness coupling kt², in %", "methods_and_checks": ["DFT, for one domain at 0 K, from structures that the learned potential PET-MAD proposed. Each functional has its own relaxations. This quantity wasn't checked against measurements in GaN."], "members": [{"member": "n = 0 (Ga48N48)", "r²SCAN+rVV10": 0.8, "r²SCAN": 0.7, "PBEsol": 0.7, "LDA": 0.9}, {"member": "n = 4 (Ga40Zn4Ti4N48)", "r²SCAN+rVV10": 0.9, "r²SCAN": 0.7, "PBEsol": 0.7, "LDA": 0.9}, {"member": "n = 8 (Ga32Zn8Ti8N48)", "r²SCAN+rVV10": 0.8, "r²SCAN": 0.7, "PBEsol": 0.8, "LDA": 1.0}], "agreement": {"margin": 0.15, "all methods": {"on_each_member's_sign": {"agree": 3, "disagree": 0}, "on_each_pair's_order": {"agree": 0, "disagree": 0, "too_close_to_tell": 3}}, "r²SCAN against r²SCAN+rVV10": {"on_each_member's_sign": {"agree": 3, "disagree": 0}, "on_each_pair's_order": {"agree": 0, "disagree": 0, "too_close_to_tell": 3}, "mean_difference": -0.133, "mean_absolute_difference_as_percent_of_the_mean_size": 16.0, "mean_absolute_difference_in_changes_between_members_as_percent_of_their_mean_size": null}, "PBEsol against r²SCAN+rVV10": {"on_each_member's_sign": {"agree": 3, "disagree": 0}, "on_each_pair's_order": {"agree": 0, "disagree": 0, "too_close_to_tell": 3}, "mean_difference": -0.1, "mean_absolute_difference_as_percent_of_the_mean_size": 12.0, "mean_absolute_difference_in_changes_between_members_as_percent_of_their_mean_size": null}, "LDA against r²SCAN+rVV10": {"on_each_member's_sign": {"agree": 3, "disagree": 0}, "on_each_pair's_order": {"agree": 0, "disagree": 0, "too_close_to_tell": 3}, "mean_difference": 0.1, "mean_absolute_difference_as_percent_of_the_mean_size": 12.0, "mean_absolute_difference_in_changes_between_members_as_percent_of_their_mean_size": null}}}, {"quantity": "the wurtzite phase's C33, in GPa", "methods_and_checks": ["DFT, for one domain at 0 K, from structures that the learned potential PET-MAD proposed. Each functional has its own relaxations. Against measurements, the stiffness of stress-free cells in r²SCAN+rVV10 had errors of −2 to +5% (5 values) in GaN."], "members": [{"member": "n = 0 (Ga48N48)", "r²SCAN+rVV10": 449.0, "r²SCAN": 443.0, "PBEsol": 425.0, "LDA": 455.0}, {"member": "n = 4 (Ga40Zn4Ti4N48)", "r²SCAN+rVV10": 401.0, "r²SCAN": 396.0, "PBEsol": 380.0, "LDA": 407.0}, {"member": "n = 8 (Ga32Zn8Ti8N48)", "r²SCAN+rVV10": 366.0, "r²SCAN": 361.0, "PBEsol": 347.0, "LDA": 372.0}], "agreement": {"margin": 1.5, "all methods": {"on_each_member's_sign": {"agree": 3, "disagree": 0}, "on_each_pair's_order": {"agree": 3, "disagree": 0}}, "r²SCAN against r²SCAN+rVV10": {"on_each_member's_sign": {"agree": 3, "disagree": 0}, "on_each_pair's_order": {"agree": 3, "disagree": 0}, "mean_difference": -5.33, "mean_absolute_difference_as_percent_of_the_mean_size": 1.3, "mean_absolute_difference_in_changes_between_members_as_percent_of_their_mean_size": 1.2}, "PBEsol against r²SCAN+rVV10": {"on_each_member's_sign": {"agree": 3, "disagree": 0}, "on_each_pair's_order": {"agree": 3, "disagree": 0}, "mean_difference": -21.3, "mean_absolute_difference_as_percent_of_the_mean_size": 5.3, "mean_absolute_difference_in_changes_between_members_as_percent_of_their_mean_size": 6.0}, "LDA against r²SCAN+rVV10": {"on_each_member's_sign": {"agree": 3, "disagree": 0}, "on_each_pair's_order": {"agree": 3, "disagree": 0}, "mean_difference": 6.0, "mean_absolute_difference_as_percent_of_the_mean_size": 1.5, "mean_absolute_difference_in_changes_between_members_as_percent_of_their_mean_size": 0.0}}}]}